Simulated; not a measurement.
{"title": "Si₂H₅* → SiH* + SiH₄(g), at the two atoms of one dimer (Ge–Si₂H₅ and Ge–H) on otherwise H-covered Ge(001)-2×1", "sort": "elimination from an adsorbed fragment", "process": "epitaxy on Ge from the vapour, or its doping, pretreatment or contamination", "equation": "Si₂H₅* → SiH* + SiH₄(g)", "surface": "H-covered Ge(001)-2×1: rows of dimers, eight to a cell. Each dangling bond bears H, except at the reacting site. The site is the two atoms of one dimer (Ge and Ge), of which the first bears Si₂H₅ and the second H. In the equation, * marks a group on the surface.", "series": [{"series": "elimination from an adsorbed fragment, as the reaction changes (crystal: Ge; face: (001)-2×1; cover of the other sites: H; site: the two atoms of one dimer)", "what_changes": "the reaction", "here": "Si₂H₅* → SiH* + SiH₄(g), at the two atoms of one dimer (Ge–Si₂H₅ and Ge–H)"}, {"series": "elimination from an adsorbed fragment, as the crystal changes (reaction: Si₂H₅* → SiH* + SiH₄(g); face: (001)-2×1; cover of the other sites: H; site: the two atoms of one dimer)", "what_changes": "the crystal", "here": "Ge, at the two atoms of one dimer (Ge–Si₂H₅ and Ge–H)"}, {"series": "elimination from an adsorbed fragment, as the face changes (reaction: Si₂H₅* → SiH* + SiH₄(g); crystal: Ge; cover of the other sites: H)", "what_changes": "the face", "here": "(001)-2×1, at the two atoms of one dimer (Ge–Si₂H₅ and Ge–H)"}], "method": {"slab": "The slab has 7 atomic layers, and was built at the bulk's r²SCAN+rVV10 lattice constants. Its lowest two layers are held, as is the underside's ending of H. The top's reconstruction and cover were chosen, and weren't tested against others. For this record DFT relaxed all but the 64 held atoms of the slab's 166 (Ge₁₁₂Si₂H₅₂), in a periodic cell of 16.00 by 16.00 Å at 90° (2.56 nm²) that is 27.5 Å high.", "dft": "Plane-wave PAW DFT in our DFT code, with a cutoff of 510 eV (around which the plane waves fade out), the single k-point (0.25, 0.25), Gaussian smearing of 0.02 eV and a dipole correction. Each gas is one molecule in a box, at the same cutoff. Structures were converged on r²SCAN+rVV10's own forces, to 0.03 eV/Å unless a doubt says otherwise, by our optimiser, in which a learned potential only chooses the next point. Each energy is then a single point with a search for lower electronic states, magnetic ones included. The values in HSE06-D3(BJ), rev-vdW-DF2, RPBE and ωB97M-V are such single points on r²SCAN+rVV10's structures, and not those methods' own minima or saddles. RPBE has no dispersion term, so can put a state that dispersion binds, as it does a large adsorbed molecule, far too high.", "search": "Paths were searched with the potential PET-MAD (PET-MAD-S 1.6, learned from r²SCAN without spin), with D3(BJ) added. From 1 choice of reacting atoms it relaxed 112 poses with the bonds half made, tried to climb from 17 of them to saddles, and drove the bonds from 10 other starts, and found 21 paths, repeats included. 3 of the lowest paths were then tried in DFT. The record gives one that runs downhill from the gas if there is one, and otherwise the lowest, preferring those without side reactions. Each saddle has a negative curvature in DFT, and was followed down on both sides. A lower path, or another reaction altogether, may exist.", "clusters": "A value “on a cluster” is the slab's in ωB97M-V, plus the named method's less ωB97M-V's on H16Ge5Si2, which is cut from each structure around the reacting atoms, with H on its 10 cut bonds. A gas is its own cluster. Those runs are our DFT code's, all-electron and scalar-relativistic, with the functionals in x2c-TZVPPall with added diffuse functions, and with no counterpoise correction. CCSD(T) is on restricted Hartree–Fock orbitals, with a frozen core and frozen natural orbitals, in x2c-TZVPPall, and MP2 adds the step to x2c-QZVPPall with diffuse functions, without extrapolating. Whatever the cluster leaves out, such as most of a molecule's binding by dispersion, stays the hybrid's. As a test of the cut, the change from r²SCAN+rVV10 to ωB97M-V in the barrier differs by 0.02 eV between cluster and slab, or 1% of that value.", "zero_point_terms": "They are harmonic, from the vibrations of 8 atoms at and around the reacting bonds, with all the others held. Each is for r²SCAN+rVV10's own states, and needn't suit a method whose value is between others. ", "warnings": "The optimiser's points go through the program's interface for dynamics, which can warn of a trajectory's energy whenever the search jumps to an unrelated structure. A real change of electronic state at a given structure shows against its single point, and is then listed as a doubt."}, "known_errors": ["This sort of step hasn't been checked against measurements. Where 17 of our saddles' energies from the gas were set against experiments, mostly for small molecules on silicon and metals, r²SCAN+rVV10 was off by 0.38 eV on average (70% of their mean size), and too low in 16. On the same structures the error was 0.30 eV (55%) in rev-vdW-DF2, 0.28 eV (51%) in RPBE.", "In 94 random steps of this kind, a second search with two to four times the tries found a path more than 0.1 eV lower, or one with no barrier, in 6, where barriers averaged 1.0 eV. Six slower ones hadn't ended, and neither search can find a mechanism that wasn't among its routes.", "On our structures, mostly of non-metals, VASP's single points repeated 133 of r²SCAN+rVV10's barriers to 0.008 eV on average (1% of their mean size), and 159 reaction energies to 0.012 eV (1%). A finer k-mesh moved such values by under 0.01 eV on average (under 1%), and by 0.17 eV at most.", "Energies are electronic ones, extrapolated to no smearing, with no zero-point, thermal or entropy terms and no spin–orbit coupling. They hold for this slab and coverage, and the slab's size wasn't varied for this case."], "reacting_bonds": {"site_and_mechanism": "the group's SiH₃ leaves with one of its own H atoms", "bonds_to_form": ["Si161–H165"], "bonds_to_break": ["Si160–Si161", "Si160–H165"]}, "outcome": "One saddle was found on the path. The path's largest rise is from the path's start to the products apart.", "values": [{"quantity": "barrier", "definition": "The energy of the saddle less that of the path's start. In RPBE, another of the path's saddles or minima gives a larger value, which is the one given.", "eV": {"r²SCAN+rVV10": 1.88, "CCSD(T) on a cluster": 1.88, "HSE06-D3(BJ)": 1.83, "rev-vdW-DF2": 1.67, "RPBE": 1.89, "ωB97M-V": 1.79}, "agreement": "The slab's 4 methods with dispersion span 0.21 eV, or 11% of r²SCAN+rVV10's value.", "zero_point_term_to_add_eV": {"r²SCAN+rVV10": -0.05}}, {"quantity": "reverse barrier", "definition": "The energy of the saddle less that of the path's end.", "eV": {"r²SCAN+rVV10": 0.09, "CCSD(T) on a cluster": 0.13, "HSE06-D3(BJ)": 0.09, "rev-vdW-DF2": 0.08, "RPBE": -0.02, "ωB97M-V": 0.1}, "agreement": "The slab's 4 methods with dispersion span 0.02 eV.", "zero_point_term_to_add_eV": {"r²SCAN+rVV10": -0.02}}, {"quantity": "largest rise", "definition": "Each method's own largest rise from one state to a later one, between the reactants and the products, among the states that it calculated. In r²SCAN+rVV10 it's from the path's start to the products apart.", "eV": {"r²SCAN+rVV10": 2.03, "CCSD(T) on a cluster": 2.07, "HSE06-D3(BJ)": 2.09, "rev-vdW-DF2": 1.81, "RPBE": 1.91, "ωB97M-V": 2.01}, "agreement": "The slab's 4 methods with dispersion span 0.28 eV, or 14% of r²SCAN+rVV10's value.", "zero_point_term_to_add_eV": {"r²SCAN+rVV10": -0.07}}, {"quantity": "reaction energy", "definition": "The energy of the products apart less that of the surface before the step. It's negative where the step releases energy. The surface after was relaxed from this path's end, and may not be in its lowest form.", "eV": {"r²SCAN+rVV10": 1.99, "CCSD(T) on a cluster": 1.99, "HSE06-D3(BJ)": 2.01, "rev-vdW-DF2": 1.78, "RPBE": 1.7, "ωB97M-V": 1.93}, "agreement": "The slab's 4 methods with dispersion agree on the sign, and span 0.23 eV, or 12% of r²SCAN+rVV10's value. RPBE, without dispersion, has the same sign as r²SCAN+rVV10.", "zero_point_term_to_add_eV": {"r²SCAN+rVV10": -0.07}}, {"quantity": "reaction energy before anything leaves", "definition": "The energy of the path's end less that of the surface before the step.", "eV": {"r²SCAN+rVV10": 1.75, "CCSD(T) on a cluster": 1.67, "HSE06-D3(BJ)": 1.66, "rev-vdW-DF2": 1.56, "RPBE": 1.91, "ωB97M-V": 1.61}, "agreement": "The slab's 4 methods with dispersion agree on the sign, and span 0.19 eV, or 11% of r²SCAN+rVV10's value. RPBE, without dispersion, has the same sign as r²SCAN+rVV10.", "zero_point_term_to_add_eV": {"r²SCAN+rVV10": -0.03}}, {"quantity": "desorption energy of what leaves", "definition": "The energy of the products apart less that of the path's end. It includes the surface's relaxation afterwards, and no barrier to it was searched for.", "eV": {"r²SCAN+rVV10": 0.24, "CCSD(T) on a cluster": 0.32, "HSE06-D3(BJ)": 0.35, "rev-vdW-DF2": 0.22, "RPBE": -0.21, "ωB97M-V": 0.32}, "agreement": "The slab's 4 methods with dispersion agree on the sign, and span 0.13 eV, or 54% of r²SCAN+rVV10's value. RPBE, without dispersion, has the opposite sign to r²SCAN+rVV10.", "zero_point_term_to_add_eV": {"r²SCAN+rVV10": -0.04}}], "rate_constants": {"about": "log₁₀ of rates in s⁻¹ over one saddle at one site, by harmonic transition-state theory. Each takes its method's energies, and r²SCAN+rVV10's quantum vibrations of the atoms that the zero-point terms cover, with those under 50 cm⁻¹ raised to that. The spread is that of the methods with dispersion. It isn't the whole error, since tunnelling, other paths, anharmonic motion and the other atoms' entropy are left out. None is given where a barrier is too low for the theory, or from a molecule that the method binds by under 3kT. They haven't been checked against measurements, and aren't rates of growth or etching.", "tables": [{"of": "From the path's start over the saddle. In RPBE another saddle or minimum gives a larger rise, so there the step is probably slower. The products lie above this saddle, so the whole step can be far slower.", "rates": [{"celsius": 300, "log10_per_second": {"r²SCAN+rVV10": -2.8, "CCSD(T) on a cluster": -2.8, "HSE06-D3(BJ)": -2.4, "rev-vdW-DF2": -0.9, "RPBE": -1.6, "ωB97M-V": -2.0}, "spread_in_decades": 1.9}, {"celsius": 400, "log10_per_second": {"r²SCAN+rVV10": -0.4, "CCSD(T) on a cluster": -0.4, "HSE06-D3(BJ)": 0.0, "rev-vdW-DF2": 1.2, "RPBE": 0.6, "ωB97M-V": 0.3}, "spread_in_decades": 1.6}, {"celsius": 500, "log10_per_second": {"r²SCAN+rVV10": 1.4, "CCSD(T) on a cluster": 1.4, "HSE06-D3(BJ)": 1.8, "rev-vdW-DF2": 2.8, "RPBE": 2.3, "ωB97M-V": 2.0}, "spread_in_decades": 1.4}]}, {"of": "Backwards from the path's end over the saddle. The molecule can desorb instead, so this doesn't rank gases by how readily they react.", "rates": [{"celsius": 300, "log10_per_second": {"r²SCAN+rVV10": 11.7, "CCSD(T) on a cluster": 11.4, "HSE06-D3(BJ)": 11.8, "rev-vdW-DF2": 11.9, "RPBE": null, "ωB97M-V": 11.7}, "spread_in_decades": 0.5}, {"celsius": 400, "log10_per_second": {"r²SCAN+rVV10": 11.8, "CCSD(T) on a cluster": 11.6, "HSE06-D3(BJ)": 11.9, "rev-vdW-DF2": 12.0, "RPBE": null, "ωB97M-V": 11.8}, "spread_in_decades": 0.4}, {"celsius": 500, "log10_per_second": {"r²SCAN+rVV10": 11.9, "CCSD(T) on a cluster": 11.7, "HSE06-D3(BJ)": 11.9, "rev-vdW-DF2": null, "RPBE": null, "ωB97M-V": 11.9}}]}]}, "states": {"about": "All of these are r²SCAN+rVV10's, unless a key names another method. An atom's number is its place in the cell, and a bonded neighbour is any atom within about 1.3 times the sum of the covalent radii, which at a saddle can be a mere contact. Energies count from the surface before the step, with any arriving gas far away. An imaginary wavenumber is from DFT's curvature along a direction that the optimiser's model gave, so its size is a lower limit. Stiff vibrations are the harmonic ones above 1300 cm⁻¹, of the atoms around the reacting bonds alone. Bader's charges are left out where their basins were doubtful, and on a slab with covalent bonds between like atoms, where their signs can mislead. Löwdin's are on another scale, and are too positive by the electrons that their orbitals miss, as their mean shows. A slab's gap and edges are those of the whole thin slab at its k-points, surface states and underside included, so they aren't the material's own. Those points omit Γ, so they can overstate even the slab's gap, and serve only to compare states. Where a molecule has no bound empty level, its LUMO is a state of its box. The dipole is the whole cell's, and is positive where its positive end is on top.", "in_order": [{"state": "the surface before the step", "is": "a minimum", "energy_eV": 0.0, "lengths_Å": {"Si161–H165": 3.18, "Si160–Si161": 2.33, "Si160–H165": 1.49}, "stiff_vibrations_per_cm": [2177, 2187, 2205, 2213, 2216], "bonded_neighbours_Å": {"Si160": "H165 1.49, H166 1.49, Si161 2.33, Ge11 2.39", "Si161": "H164 1.49, H163 1.49, H162 1.49, Si160 2.33", "H165": "Si160 1.49"}, "loewdin_charges_e": {"Si160": 0.27, "Si161": 0.4, "H165": -0.06, "mean of all atoms": 0.03}, "gap_eV": {"r²SCAN+rVV10": 1.77, "HSE06-D3(BJ)": 2.16}, "band_edges_from_the_vacuum_eV": {"r²SCAN+rVV10": {"highest_filled": -5.1, "lowest_empty": -3.33}, "HSE06-D3(BJ)": {"highest_filled": -5.28, "lowest_empty": -3.12}}, "dipole_e_Å": 0.21}, {"state": "the path's start", "is": "a minimum", "energy_eV": -0.04, "lengths_Å": {"Si161–H165": 3.19, "Si160–Si161": 2.34, "Si160–H165": 1.49}, "stiff_vibrations_per_cm": [2176, 2195, 2196, 2207, 2220], "bonded_neighbours_Å": {"Si160": "H165 1.49, H166 1.49, Si161 2.34, Ge11 2.39", "Si161": "H164 1.48, H162 1.49, H163 1.49, Si160 2.34", "H165": "Si160 1.49"}, "loewdin_charges_e": {"Si160": 0.28, "Si161": 0.39, "H165": -0.05, "mean of all atoms": 0.03}, "gap_eV": {"r²SCAN+rVV10": 1.77, "HSE06-D3(BJ)": 2.16}, "dipole_e_Å": 0.22}, {"state": "the saddle", "is": "a saddle", "energy_eV": 1.84, "lengths_Å": {"Si161–H165": 1.51, "Si160–Si161": 3.12, "Si160–H165": 2.15}, "angles_deg": {"Si160–Si161–H165": 38, "Si160–H165–Si161": 116}, "imaginary_wavenumber_per_cm": 76, "stiff_vibrations_per_cm": [2039, 2052, 2214, 2247, 2258], "bonded_neighbours_Å": {"Si160": "H166 1.52, Ge11 2.34, Ge27 2.93", "Si161": "H162 1.48, H163 1.48, H164 1.48, H165 1.51", "H165": "Si161 1.51"}, "loewdin_charges_e": {"Si160": 0.09, "Si161": 0.59, "H165": -0.07, "mean of all atoms": 0.03}, "gap_eV": {"r²SCAN+rVV10": 1.72, "HSE06-D3(BJ)": 2.12}, "dipole_e_Å": 0.32, "other_bonds_since_the_reactants": "Ge27–Si160 formed"}, {"state": "the path's end", "is": "a minimum", "energy_eV": 1.75, "lengths_Å": {"Si161–H165": 1.48, "Si160–Si161": 4.09, "Si160–H165": 3.59}, "stiff_vibrations_per_cm": [2028, 2216, 2225, 2230, 2232], "bonded_neighbours_Å": {"Si160": "H166 1.52, Ge11 2.32, Ge27 2.62", "Si161": "H164 1.48, H165 1.48, H162 1.48, H163 1.48", "H165": "Si161 1.48"}, "loewdin_charges_e": {"Si160": 0.06, "Si161": 0.52, "H165": -0.07, "mean of all atoms": 0.03}, "gap_eV": {"r²SCAN+rVV10": 1.64, "HSE06-D3(BJ)": 2.03}, "dipole_e_Å": 0.12, "other_bonds_since_the_reactants": "Ge27–Si160 formed"}, {"state": "the surface after the step", "is": "a minimum", "stiff_vibrations_per_cm": [2026], "bonded_neighbours_Å": {"Si160": "H166 1.52, Ge11 2.32, Ge27 2.61"}, "loewdin_charges_e": {"Si160": 0.06, "mean of all atoms": 0.03}, "gap_eV": {"r²SCAN+rVV10": 1.64, "HSE06-D3(BJ)": 2.03}, "band_edges_from_the_vacuum_eV": {"r²SCAN+rVV10": {"highest_filled": -5.15, "lowest_empty": -3.51}, "HSE06-D3(BJ)": {"highest_filled": -5.32, "lowest_empty": -3.29}}, "dipole_e_Å": 0.12, "other_bonds_since_the_reactants": "Ge27–Si160 formed"}, {"state": "the leaving gas", "is": "a molecule of SiH₄", "lengths_Å": {"Si161–H165": 1.48}, "stiff_vibrations_per_cm": [2238, 2242, 2243, 2243], "bonded_neighbours_Å": {"Si161": "H165 1.48, H163 1.48, H162 1.48, H164 1.48", "H165": "Si161 1.48"}, "loewdin_charges_e": {"Si161": 0.56, "H165": -0.08, "mean of all atoms": 0.05}, "homo_lumo_gap_eV": {"r²SCAN+rVV10": 8.81, "HSE06-D3(BJ)": 9.02}}]}, "structures": {"about": "Positions in Å of the reacting groups and the atoms that hold them, with the vacuum along +z. The slab is periodic in its plane, so two bonded atoms may be printed a cell apart. The minima and saddles are r²SCAN+rVV10's.", "the path's start": "Ge11 8.73 8.01 15.37; Ge27 8.13 9.99 14.05; Si160 7.68 8.19 17.51; Si161 6.34 6.32 17.96; H162 5.19 6.68 18.84; H163 5.80 5.79 16.68; H164 7.13 5.26 18.62; H165 8.69 8.38 18.58; H166 6.83 9.40 17.47", "the saddle": "Ge11 8.78 7.90 15.42; Ge27 8.09 9.98 14.11; Si160 7.15 8.99 16.70; Si161 6.26 6.60 18.49; H162 5.00 7.15 19.04; H163 6.05 6.02 17.15; H164 6.82 5.58 19.41; H165 7.27 7.71 18.42; H166 8.15 9.74 17.57", "the path's end": "Ge11 8.84 7.83 15.47; Ge27 8.03 10.03 14.18; Si160 7.33 9.21 16.57; Si161 6.01 5.59 17.95; H162 4.78 6.22 18.50; H163 6.03 5.79 16.48; H164 5.99 4.14 18.25; H165 7.21 6.21 18.56; H166 8.47 9.93 17.27"}, "run_times": ["relaxations with the learned potential PET-MAD and D3(BJ) (166 atoms): 33 s on 8 vCPUs (Intel Xeon).", "search for the step's paths with the learned potential PET-MAD and D3(BJ) (166 atoms): 3,070 s on 16 vCPUs (AMD EPYC).", "r²SCAN+rVV10 relaxation in our DFT code, with the learned potential PET-MAD choosing the steps, 2 runs (161 to 166 atoms): 167 to 186 s each on 16 vCPUs (AMD EPYC, Intel Xeon).", "r²SCAN+rVV10 single point in our DFT code, with a search for lower electronic states, 6 runs (161 to 166 atoms): 268 to 1,145 s each on 16 vCPUs (AMD EPYC).", "r²SCAN+rVV10 search for saddles and their ends in our DFT code, with the learned potential PET-MAD choosing the steps (166 atoms): 16,952 s on 16 vCPUs (Intel Xeon).", "r²SCAN+rVV10 relaxation of a molecule in our DFT code, with the learned potential PET-MAD choosing the steps (5 atoms): 29 s on 8 vCPUs (AMD EPYC).", "r²SCAN+rVV10 single point of a molecule in our DFT code, with a search for lower electronic states (5 atoms): 29 s on 8 vCPUs (AMD EPYC).", "rev-vdW-DF2 single point of a molecule in our DFT code, with a search for lower electronic states (5 atoms): 21 s on 8 vCPUs (AMD EPYC).", "RPBE single point of a molecule in our DFT code, with a search for lower electronic states (5 atoms): 7 s on 8 vCPUs (AMD EPYC).", "HSE06-D3(BJ) single point of a molecule in our DFT code, with a search for lower electronic states (5 atoms): 23 s on 8 vCPUs (AMD EPYC).", "ωB97M-V single point of a molecule in our DFT code, with a search for lower electronic states (5 atoms): 71 s on 8 vCPUs (AMD EPYC).", "rev-vdW-DF2 single point in our DFT code, with a search for lower electronic states (166 atoms): 270 s on 16 vCPUs (AMD EPYC).", "RPBE single point in our DFT code, with a search for lower electronic states (166 atoms): 186 s on 16 vCPUs (AMD EPYC).", "HSE06-D3(BJ) single point in our DFT code, with a search for lower electronic states (166 atoms): 42 s on one H200.", "ωB97M-V single point in our DFT code, with a search for lower electronic states (166 atoms): 128 s on one H200.", "rev-vdW-DF2 single points on 4 structures in our DFT code, with a search for lower electronic states (166 atoms): 1,141 s on 16 vCPUs (AMD EPYC).", "RPBE single points on 4 structures in our DFT code, with a search for lower electronic states (166 atoms): 793 s on 16 vCPUs (AMD EPYC).", "HSE06-D3(BJ) single points on 4 structures in our DFT code, with a search for lower electronic states (166 atoms): 156 s on one H200.", "ωB97M-V single points on 4 structures in our DFT code, with a search for lower electronic states (166 atoms): 480 s on one H200.", "r²SCAN+rVV10 force constants by finite differences in our DFT code, 5 runs (161 to 166 atoms): 576 to 2,113 s each on 16 vCPUs (AMD EPYC).", "r²SCAN+rVV10 force constants by finite differences in our DFT code (5 atoms): 107 s on 8 vCPUs (AMD EPYC).", "single points of a molecule or a capped cluster in HSE06-D3(BJ), ωB97M-V, r²SCAN+rVV10, in a triple-zeta basis, in our DFT code, 6 runs (5 to 23 atoms): 6 to 48 s each on 8 vCPUs (AMD EPYC).", "CCSD(T) of a molecule or a capped cluster in a triple-zeta basis, with MP2 in a quadruple-zeta one, in our DFT code, 5 runs (18 to 23 atoms): 79 to 109 s each on 32 vCPUs (AMD EPYC, Intel Xeon).", "CCSD(T) of a molecule or a capped cluster in a triple-zeta basis, with MP2 in a quadruple-zeta one, in our DFT code (5 atoms): 6 s on 8 vCPUs (AMD EPYC)."]}